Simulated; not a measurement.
{"formula": "La3MnGaS7", "space_group": "P6_3", "property": "infrared spectrum", "method": {"name": "r²SCAN, from the harmonic vibrations at Γ and the Born charges, with those charges from Berry phases, and with the electronic permittivity in HSE06", "program": "dft", "known_error": "In our tests of r²SCAN on 200 measured infrared and Raman lines of 41 crystals, half of the frequencies were within 1.6% and nine in ten within 7%, soft ones worst, but no intensity was compared with a measurement; none of those tests was on a magnet."}, "notes": ["By symmetry, the optical modes are 12E2, seen in Raman spectra alone; 11A + 11E1, seen in both Raman and infrared spectra; and 12B, seen in neither.", "Only a few kinds of bond are examined in naming a mode's motion, so it may also stretch others.", "The lines are at their harmonic, transverse frequencies. Stability away from Γ wasn't calculated. Intensities are areas, averaged over directions and for a mole of the formula as it's written. A relative one has the largest as 100, and is null where symmetry forbids the line. Brackets give the direction of the field that is absorbed. Only the main shares of the kinetic energy are given.", "The remaining notes are on the crystal's structure and ground state.", "r²SCAN can choose the wrong magnetic order, or give one to a crystal that really has none."], "caution": "Some of these results are doubtful; see the notes after them.", "structure": {"cell": {"a": 10.266, "c": 6.068}, "sites": [["La", "6c", 0.1394, 0.3748, 0], ["Mn", "2a", 0, 0, 0.2186], ["Ga", "2b", "1/3", "2/3", 0.5814], ["S", "2b", "1/3", "2/3", 0.2131], ["S", "6c", 0.0883, 0.2334, 0.4602], ["S", "6c", 0.1003, 0.5823, 0.7291]], "relaxed_in": "r²SCAN", "starting_structure": "a measured one from the Crystallography Open Database"}, "values": {"infrared_active_lines": 22, "strongest_line_cm-1": 195, "its_intensity_km_per_mol": 908, "total_intensity_km_per_mol": 5991, "highest_polar_longitudinal_frequency_cm-1": 393, "lines": [{"frequency_cm-1": 52, "symmetry": "A (∥ c)", "relative_intensity": 3, "raman_active": true, "kinetic_energy": "La 76%, S 19%"}, {"frequency_cm-1": 72, "symmetry": "E1 (⊥ c)", "relative_intensity": 0, "raman_active": true, "kinetic_energy": "La 88%"}, {"frequency_cm-1": 74, "symmetry": "E2", "relative_intensity": null, "raman_active": true, "kinetic_energy": "La 91%"}, {"frequency_cm-1": 77, "symmetry": "A (∥ c)", "relative_intensity": 8, "raman_active": true, "kinetic_energy": "Mn 45%, S 32%, La 21%"}, {"frequency_cm-1": 79, "symmetry": "B", "relative_intensity": null, "raman_active": false, "kinetic_energy": "La 73%"}, {"frequency_cm-1": 80, "symmetry": "E2", "relative_intensity": null, "raman_active": true, "kinetic_energy": "La 61%, S 20%, Ga 16%"}, {"frequency_cm-1": 85, "symmetry": "B", "relative_intensity": null, "raman_active": false, "kinetic_energy": "La 85%"}, {"frequency_cm-1": 90, "symmetry": "E1 (⊥ c)", "relative_intensity": 1, "raman_active": true, "kinetic_energy": "La 66%, Mn 20%"}, {"frequency_cm-1": 99, "symmetry": "E2", "relative_intensity": null, "raman_active": true, "kinetic_energy": "La 64%, Ga 26%"}, {"frequency_cm-1": 113, "symmetry": "E1 (⊥ c)", "relative_intensity": 7, "raman_active": true, "kinetic_energy": "Ga 39%, S 29%, La 21%"}, {"frequency_cm-1": 118, "symmetry": "E2", "relative_intensity": null, "raman_active": true, "kinetic_energy": "Mn 61%"}, {"frequency_cm-1": 128, "symmetry": "E2", "relative_intensity": null, "raman_active": true, "kinetic_energy": "La 44%, Mn 27%, S 16%"}, {"frequency_cm-1": 135, "symmetry": "B", "relative_intensity": null, "raman_active": false, "kinetic_energy": "La 91%"}, {"frequency_cm-1": 136, "symmetry": "A (∥ c)", "relative_intensity": 88, "raman_active": true, "kinetic_energy": "S 38%, La 29%, Ga 24%"}, {"frequency_cm-1": 136, "symmetry": "E1 (⊥ c)", "relative_intensity": 49, "raman_active": true, "kinetic_energy": "S 40%, La 39%, Mn 17%"}, {"frequency_cm-1": 137, "symmetry": "A (∥ c)", "relative_intensity": 32, "raman_active": true, "kinetic_energy": "S 50%, Mn 33%", "motion": "stretches Mn–S"}, {"frequency_cm-1": 155, "symmetry": "E1 (⊥ c)", "relative_intensity": 28, "raman_active": true, "kinetic_energy": "S 87%"}, {"frequency_cm-1": 157, "symmetry": "B", "relative_intensity": null, "raman_active": false, "kinetic_energy": "Ga 40%, La 31%, S 27%"}, {"frequency_cm-1": 165, "symmetry": "A (∥ c)", "relative_intensity": 0, "raman_active": true, "kinetic_energy": "La 89%"}, {"frequency_cm-1": 175, "symmetry": "E2", "relative_intensity": null, "raman_active": true, "kinetic_energy": "S 93%", "motion": "stretches Mn–S"}, {"frequency_cm-1": 180, "symmetry": "B", "relative_intensity": null, "raman_active": false, "kinetic_energy": "S 76%, Mn 17%", "motion": "turns GaS₄ groups"}, {"frequency_cm-1": 182, "symmetry": "B", "relative_intensity": null, "raman_active": false, "kinetic_energy": "Mn 51%, S 40%"}, {"frequency_cm-1": 189, "symmetry": "E2", "relative_intensity": null, "raman_active": true, "kinetic_energy": "S 89%"}, {"frequency_cm-1": 193, "symmetry": "A (∥ c)", "relative_intensity": 5, "raman_active": true, "kinetic_energy": "S 79%", "motion": "turns GaS₄ groups"}, {"frequency_cm-1": 195, "symmetry": "E1 (⊥ c)", "relative_intensity": 100, "raman_active": true, "kinetic_energy": "S 74%, Mn 17%"}, {"frequency_cm-1": 200, "symmetry": "E1 (⊥ c)", "relative_intensity": 95, "raman_active": true, "kinetic_energy": "S 86%"}, {"frequency_cm-1": 206, "symmetry": "A (∥ c)", "relative_intensity": 8, "raman_active": true, "kinetic_energy": "S 91%"}, {"frequency_cm-1": 212, "symmetry": "E2", "relative_intensity": null, "raman_active": true, "kinetic_energy": "S 95%"}, {"frequency_cm-1": 216, "symmetry": "E2", "relative_intensity": null, "raman_active": true, "kinetic_energy": "S 94%"}, {"frequency_cm-1": 220, "symmetry": "E1 (⊥ c)", "relative_intensity": 18, "raman_active": true, "kinetic_energy": "S 83%"}, {"frequency_cm-1": 234, "symmetry": "B", "relative_intensity": null, "raman_active": false, "kinetic_energy": "S 97%"}, {"frequency_cm-1": 236, "symmetry": "A (∥ c)", "relative_intensity": 33, "raman_active": true, "kinetic_energy": "S 84%"}, {"frequency_cm-1": 242, "symmetry": "B", "relative_intensity": null, "raman_active": false, "kinetic_energy": "S 80%", "motion": "stretches Mn–S"}, {"frequency_cm-1": 244, "symmetry": "E1 (⊥ c)", "relative_intensity": 100, "raman_active": true, "kinetic_energy": "S 91%"}, {"frequency_cm-1": 249, "symmetry": "B", "relative_intensity": null, "raman_active": false, "kinetic_energy": "S 91%", "motion": "stretches Mn–S"}, {"frequency_cm-1": 249, "symmetry": "E2", "relative_intensity": null, "raman_active": true, "kinetic_energy": "S 93%"}, {"frequency_cm-1": 263, "symmetry": "A (∥ c)", "relative_intensity": 9, "raman_active": true, "kinetic_energy": "S 95%", "motion": "stretches Mn–S"}, {"frequency_cm-1": 266, "symmetry": "B", "relative_intensity": null, "raman_active": false, "kinetic_energy": "S 89%"}, {"frequency_cm-1": 271, "symmetry": "E2", "relative_intensity": null, "raman_active": true, "kinetic_energy": "S 98%"}, {"frequency_cm-1": 288, "symmetry": "E1 (⊥ c)", "relative_intensity": 0, "raman_active": true, "kinetic_energy": "S 88%"}, {"frequency_cm-1": 332, "symmetry": "E1 (⊥ c)", "relative_intensity": 46, "raman_active": true, "kinetic_energy": "S 77%, Ga 22%", "motion": "stretches Ga–S antisymmetrically"}, {"frequency_cm-1": 339, "symmetry": "A (∥ c)", "relative_intensity": 0, "raman_active": true, "kinetic_energy": "S 98%", "motion": "stretches Ga–S symmetrically"}, {"frequency_cm-1": 341, "symmetry": "B", "relative_intensity": null, "raman_active": false, "kinetic_energy": "S 97%", "motion": "stretches Ga–S symmetrically"}, {"frequency_cm-1": 342, "symmetry": "E2", "relative_intensity": null, "raman_active": true, "kinetic_energy": "S 72%, Ga 27%", "motion": "stretches Ga–S antisymmetrically"}, {"frequency_cm-1": 378, "symmetry": "A (∥ c)", "relative_intensity": 27, "raman_active": true, "kinetic_energy": "S 78%, Ga 22%", "motion": "stretches Ga–S antisymmetrically"}, {"frequency_cm-1": 380, "symmetry": "B", "relative_intensity": null, "raman_active": false, "kinetic_energy": "S 77%, Ga 23%", "motion": "stretches Ga–S antisymmetrically"}]}, "ground_state": {"method": "r²SCAN", "program": "dft", "energy_above_hull_meV_per_atom": 0, "magnetic_order": "antiferromagnetic"}, "notes_on_the_results": {"notes": ["The field's k-mesh was a little too coarse. So HSE06's response is corrected by half of the change that PBEsol+U shows from that mesh to a converged one, since HSE06's electronic permittivity changed by about that share in our tests. Uncorrected, the mean electronic permittivity is 6.17. In our tests HSE06's electronic permittivity was 5% below the measured one in MnO, and 7 to 25% below PBEsol+U's in four oxides.", "The second strongest line, at 244 cm⁻¹, is 100% as strong as the strongest, so a small error could make them change places.", "The Born charges, as means over directions and each element's atoms, are 4.28 for La, 2.26 for Mn, 2.63 for Ga and −2.53 for S. A line's dipole needn't follow from the mean Born charges, since their principal values run from 3.36 to 5.41 for La, from 1.94 to 2.89 for Mn and from −3.10 to −1.86 for S.", "The remaining notes are on the crystal's structure and ground state.", "Without a U, the gap in r²SCAN of a compound with moments on an open d shell can be several times too narrow."]}, "run_times": {"this_property": ["r²SCAN finite-difference Γ-point phonons with their ground state (24 atoms, 45 k-points, spin-polarised): 29 min on 16 vCPUs (AMD EPYC).", "r²SCAN single point with Berry-phase polarisation, 25 runs (24 atoms, 45 k-points, spin-polarised): 2.2 to 4.3 min each on 16 vCPUs (AMD EPYC), summing to 85 min.", "HSE06 single point (24 atoms, 12 k-points, spin-polarised): 58 s on 16 vCPUs (AMD EPYC).", "HSE06 DFPT permittivity and Born charges with their ground state (24 atoms, 12 k-points, spin-polarised): 48 min on 32 vCPUs (Intel Xeon).", "PBEsol+U single point (24 atoms, 36 k-points, spin-polarised): 56 s on 4 vCPUs (AMD EPYC).", "PBEsol+U single point (24 atoms, 96 k-points, spin-polarised): 25 s on 16 vCPUs (AMD EPYC).", "PBEsol+U single point with band energies, 3 runs (24 atoms, 96 k-points, spin-polarised): from 58 s (bands at 31 k-points) to 71 s (bands at 42 k-points) on 16 vCPUs (AMD EPYC), summing to 3.2 min.", "PBEsol+U DFPT permittivity and Born charges with their ground state (24 atoms, 12 k-points, spin-polarised): 2.1 min on 16 vCPUs (AMD EPYC).", "PBEsol+U DFPT permittivity and Born charges with their ground state (24 atoms, 45 k-points, 288-point k-mesh for the field's response in a reduced basis, spin-polarised): 18 min on 32 vCPUs (Intel Xeon).", "Together these used 68 vCPU-hours."]}}